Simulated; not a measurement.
{"formula": "Sr3RhGa3", "space_group": "C2/m", "property": "relaxed structure and formation energy", "method": {"name": "r²SCAN", "program": "dft", "known_error": "On alloys and other crystals with few anions or none in our tests, it missed measured formation enthalpies by 0.05 eV per atom and volumes by 1.5% on average. Its competing phases and elements may have used any of our builds. Put on one zero, their energies agreed within 0.13 meV per atom in nine of ten, but about one magnetic run in fifty ended in another state."}, "notes": ["A learned potential took the relaxation's first steps, and DFT finished it. No distortion of lower symmetry was looked for, except any that an order of spins or orbitals brings, so the crystal may be unstable against one.", "The hull is built from a list of measured and predicted phases of these elements, in the same method. Most of those were relaxed by a learned potential and then loosely by DFT, which in a few left the potential's cell as it was.", "In our tests the cohesive energies of 22 transition metals missed by 0.4 eV per atom on average, and a compound carries its elements' errors in proportion.", "The states at the Fermi level are averaged over about 0.1 eV.", "A label such as Sr1 counts that element's sites, in the structure's order.", "The formation energy is relative to fcc Sr (ferromagnetic in r²SCAN, unlike the real metal; the moments lower that metal by about 8 meV per Sr atom), fcc Rh and α-Ga.", "Our list of phases has no other structure of this formula, so none was compared."], "structure": {"cell": {"a": 11.548, "b": 4.621, "c": 15.285, "beta": 112.06}, "sites": [["Sr", "4i", 0.0238, 0, 0.3877], ["Sr", "4i", 0.1029, 0, 0.9228], ["Sr", "4i", 0.2547, 0, 0.2319], ["Rh", "4i", 0.2628, 0, 0.5895], ["Ga", "4i", 0.3318, 0, 0.4531], ["Ga", "4i", 0.4002, 0, 0.9206], ["Ga", "4i", 0.4296, 0, 0.7539]], "relaxed_in": "r²SCAN", "before_relaxation": {"source": "a calculated one from the Alexandria database", "space_group": "C2/m", "cell": {"a": 11.926, "b": 4.408, "c": 15.569, "beta": 109.48}, "sites": [["Sr", "4i", 0.0172, 0, 0.3876], ["Sr", "4i", 0.1107, 0, 0.9211], ["Sr", "4i", 0.245, 0, 0.2371], ["Rh", "4i", 0.2723, 0, 0.6083], ["Ga", "4i", 0.3194, 0, 0.4593], ["Ga", "4i", 0.4019, 0, 0.9221], ["Ga", "4i", 0.4536, 0, 0.76]]}}, "values": {"formation_energy_eV_per_atom": -0.526, "energy_above_hull_meV_per_atom": 60, "cohesive_energy_eV_per_atom": 3.29, "band_gap_eV": 0.0, "states_at_fermi_level_per_eV_per_atom": 0.72, "unenhanced_sommerfeld_coefficient_mJ_per_K2_per_mol_of_atoms": 1.7, "density_g_per_cm3": 5.05, "volume_Å3_per_atom": 27.0, "magnetic_order": "none", "dimensions_of_bonding": 3, "is_polar": false, "nearest_neighbours_Å": {"Rh–Ga": 2.49, "Ga–Ga": 2.65, "Sr–Ga": 3.16, "Sr–Rh": 3.28}, "neighbours": {"Sr1": "4 Rh (1 at 3.28, 2 at 3.30 and 1 at 3.46 Å), 7 Ga (3 at 3.31, 2 at 3.34 and 2 at 3.59 Å) and 3 Sr (1 at 3.67 and 2 at 3.89 Å)", "Sr2": "7 Ga at 3.28 to 3.48 Å and 6 Sr at 3.91 to 4.07 Å", "Sr3": "6 Ga at 3.16 to 3.57 Å, 2 Rh at 3.64 Å and 6 Sr at 3.89 to 4.19 Å", "Rh": "4 Ga (1 at 2.49 and 3 at 2.53 Å), 6 Sr at 3.28 to 3.64 Å and 2 Rh at 3.51 Å", "Ga1": "3 Rh (1 at 2.49 and 2 at 2.53 Å), 6 Sr (1 at 3.16, 3 at 3.31 and 2 at 3.59 Å) and 3 Ga (1 at 3.60 and 2 at 3.61 Å)", "Ga2": "2 Ga at 2.65 and 2.70 Å (119° apart) and 7 Sr at 3.28 to 3.45 Å", "Ga3": "1 Rh at 2.53 Å, 1 Ga at 2.70 Å (Rh–Ga–Ga 128°) and 7 Sr at 3.20 to 3.57 Å"}, "lowest_mixture_of_other_formulas": [{"formula": "Sr8Ga7", "space_group": "P2_13", "share_of_atoms": 0.476, "formation_energy_eV_per_atom": -0.481, "structure_is_from": "the Materials Project"}, {"formula": "SrRhGa", "space_group": "P4/nmm", "share_of_atoms": 0.429, "formation_energy_eV_per_atom": -0.699, "structure_is_from": "OQMD"}, {"formula": "SrGa2", "space_group": "P6/mmm", "share_of_atoms": 0.095, "formation_energy_eV_per_atom": -0.602, "structure_is_from": "the Materials Project"}], "energy_above_that_mixture_meV_per_atom": 60}, "notes_on_the_results": {"notes": ["No moments survive from a start with parallel spins."]}, "run_times": {"relaxation_and_ground_state": ["The learned potential PET-MAD, first guess at the structure, which DFT may not use (14 atoms): 15 s on 4 vCPUs (Intel Xeon).", "r²SCAN single point (14 atoms, 25 k-points, spin-polarised): 26 s on 4 vCPUs (AMD EPYC).", "r²SCAN single point, 3 runs (14 atoms): from 7 s (108 k-points, light settings) to 17 s (288 k-points) on 16 vCPUs, summing to 39 s.", "r²SCAN relaxation (14 atoms, 120 k-points, 13 steps): 41 s on 16 vCPUs (AMD EPYC).", "r²SCAN single point with band energies (14 atoms, 144 k-points, bands at 178 k-points): 33 s on 16 vCPUs (AMD EPYC).", "Together these used 33 vCPU-minutes."]}}